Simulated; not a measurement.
{"formula": "K2SmP2S7", "space_group": "C2", "property": "Pockels effect", "method": {"name": "r²SCAN perturbation theory for χ⁽²⁾, the Raman tensors and the Born charges, and r²SCAN+rVV10 finite displacements for the vibrations at Γ, in a clamped cell at 0 K and at low optical frequency", "program": "Our DFT code, with our own scripts for combining those by Veithen, Gonze and Ghosez's formula", "known_error": "In our tests on ten bulk crystals with gaps over 1.5 eV in r²SCAN, a main entry was typically 16% from the measured one and 0.6 to 1.3 times it, but three or four times off against films of AlN and GaN, and other entries were rougher."}, "notes": ["r is in Voigt's notation, with x along a, y along b and z normal to both. Symmetry gives the entries that aren't listed, and all change sign in the inverted crystal.", "Each largest value is over all polarisations of the light and directions of the field. The field's sense, which isn't given, is the one that makes r positive, and its parts' signs follow that.", "A field E changes the refractive index n by −n³rE/2.", "The electrons' and the ions' parts are given for the six largest entries only.", "The tests that give the known error had no compound of Sm.", "The remaining notes are on the crystal's structure and ground state.", "Sm is calculated as trivalent, with its 4f electrons held in the core, so their moment and levels are left out. Its PAW file is pslibrary's, regenerated with an added f projector that was set by agreement with VASP.", "Sm's empty 4f level may really lie below the conduction band, and narrow the gap.", "The gap in r²SCAN+rVV10 is usually too narrow, unless a real 4f level lies inside it."], "caution": "The crystal's structure or ground state is in some doubt; see the notes after the results.", "values": {"largest_r_pm_per_V": 1.4, "largest_n3r_pm_per_V": 12.5, "largest_n3r_over_the_permittivity_along_the_field_pm_per_V": 1.3, "of_the_largest_r": {"light_polarised": "at θ = 67° from z and φ = 59° from x", "field": "at θ = 87° from z and φ = 161° from x", "electrons_part_pm_per_V": 0.97, "ions_part_pm_per_V": 0.43, "clamped_permittivity_along_the_field": 9.73, "vibrations_that_give_most": [{"frequency_cm-1": 48, "part_pm_per_V": 0.6, "kinetic_energy": "58% on S, 24% on K and 16% on Sm"}]}, "of_the_largest_n3r_over_the_permittivity": {"light_polarised": "at θ = 71° from z and φ = 61° from x", "field": "at θ = 69° from z and φ = 150° from x", "refractive_index": 2.072, "r_pm_per_V": 1.31, "electrons_part_pm_per_V": 0.89, "ions_part_pm_per_V": 0.42, "clamped_permittivity_along_the_field": 9.0, "vibrations_that_give_most": [{"frequency_cm-1": 48, "part_pm_per_V": 0.46, "kinetic_energy": "58% on S, 24% on K and 16% on Sm"}]}, "r_pm_per_V": {"r22": -1.17, "r61": 1.12, "r41": 0.78, "r12": 0.63, "r52": 0.44, "r32": -0.31, "r43": -0.26, "r63": 0.12}, "electrons_parts_pm_per_V": {"r22": -0.78, "r61": 1.07, "r41": 0.25, "r12": 1.0, "r52": 0.24, "r32": -0.32}, "ions_parts_pm_per_V": {"r22": -0.39, "r61": 0.05, "r41": 0.52, "r12": -0.37, "r52": 0.2, "r32": 0.01}, "refractive_indices_for_light_polarised": {"at θ = 5° from z and φ = 180° from x": 1.851, "along b": 2.08, "at θ = 85° from z and φ = 0° from x": 2.144}}, "structure": {"cell": {"a": 22.51, "b": 6.695, "c": 8.484, "beta": 78.05}, "sites": [["K", "4c", 0.0263, 0, 0.2248], ["K", "4c", 0.1942, -0.0314, 0.637], ["Sm", "4c", 0.1558, 0.4847, 0.0482], ["P", "4c", 0.0304, 0.4971, 0.8796], ["P", "4c", 0.2004, 0.03, 0.226], ["S", "4c", 0.024, 0.4942, 0.279], ["S", "4c", 0.0819, 0.2483, 0.8832], ["S", "4c", 0.0821, 0.7446, 0.888], ["S", "4c", 0.2173, 0.4868, 0.7152], ["S", "4c", 0.1447, 0.7919, 0.2926], ["S", "4c", 0.1591, 0.276, 0.3401], ["S", "4c", 0.2166, 0.0917, 0.9824]], "relaxed_in": "r²SCAN+rVV10", "starting_structure": "a calculated one from the Materials Project"}, "ground_state": {"method": "r²SCAN+rVV10", "program": "our DFT code", "energy_above_hull_meV_per_atom": 0, "magnetic_order_without_4f_moments": "none"}, "notes_on_the_results": {"notes": ["The electrons' response keeps r²SCAN's own gap, which is about 2.7 eV on its k-mesh, though a mesh can miss the band edges. The cell is clamped, as above its acoustic resonances, so the part that a piezoelectric strain adds is left out.", "An assumed error of 0.06 eV/Å² in the force constants could change the largest r by about 0.20 pm/V.", "The product n³r is largest for about the same light and field as r.", "An assumed error of 0.06 eV/Å² in the force constants could change the r in the largest n³r over the permittivity by about 0.16 pm/V.", "The remaining notes are on the crystal's structure and ground state.", "The crystal's relaxation moved far from the starting structure."]}, "run_times": {"this_property": ["Our DFT code, r²SCAN DFPT Raman tensors and χ⁽²⁾ with their ground state (24 atoms, 15 k-points, 24-point k-mesh for the field's response in a reduced basis): 26 min on 16 vCPUs (Intel Xeon).", "Our DFT code, r²SCAN+rVV10 finite-difference Γ-point phonons with their ground state (24 atoms, 36 k-points): 95 min on 16 vCPUs (Intel Xeon).", "Our DFT code, r²SCAN DFPT permittivity and Born charges with their ground state (24 atoms, 36 k-points, 240-point k-mesh for the field's response in a reduced basis): 17 min on 16 vCPUs (Intel Xeon).", "Together these used 37 vCPU-hours."]}}